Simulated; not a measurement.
{"formula": "LaAgCu2F8", "space_group": "I-4", "property": "effective masses", "method": {"name": "r²SCAN without spin–orbit coupling or phonons, as the bare bands' conductivity masses, averaged over each edge's carriers at 300 K", "program": "The DFT code and BoltzTraP2 26.3.1"}, "notes": ["A carrier's mass is the harmonic mean over directions.", "The distance to the next band is the least at one k-point, among the states within 0.1 eV of the edge.", "A density-of-states mass is that of one band with both spins which would hold as many carriers.", "The moments are held in their order, which a real crystal may have lost at 300 K. Another order, even of nearly the same energy, can halve or double a heavy mass.", "Values are capped at 50 mₑ. A heavier mass is only rough, and the interpolation's noise can make it far too light.", "Coordinates of k are in the reciprocal axes of the conventional cell.", "The remaining notes are on the crystal's structure and ground state.", "r²SCAN can choose the wrong magnetic order, or give one to a crystal that really has none."], "caution": "Some of these results are doubtful; see the notes after them.", "values": {"electron_mass_mₑ": 8.4, "electron_masses_by_direction_mₑ": {"in the ab plane": 5.7, "along c": "over 50"}, "electron_density_of_states_mass_mₑ": 6.0, "effective_density_of_conduction_states_at_300_K_per_cm3": 3.7e+20, "conduction_bottom_at": "Γ", "distance_to_the_next_conduction_band_of_its_spin_eV": 0.08, "distance_to_the_conduction_bottom_of_the_other_spin_eV": 2.18, "hole_mass_mₑ": 8.4, "hole_masses_by_direction_mₑ": {"in the ab plane": 5.6, "along c": "over 50"}, "hole_density_of_states_mass_mₑ": 14, "effective_density_of_valence_states_at_300_K_per_cm3": 1.3e+21, "valence_top_at": "zone-boundary point k = (0.5, 0, 0.5)", "distance_to_the_next_valence_band_of_its_spin_eV": 0.23, "distance_to_the_valence_top_of_the_other_spin_eV": 0.0}, "structure": {"cell": {"a": 5.692, "c": 10.18}, "sites": [["Ag", "2a", 0, 0, 0], ["La", "2c", 0, 0.5, 0.25], ["Cu", "2b", 0, 0, 0.5], ["Cu", "2d", 0, 0.5, 0.75], ["F", "8g", 0.1172, 0.2984, 0.4541], ["F", "8g", 0.1398, 0.7918, 0.7898]], "relaxed_in": "r²SCAN", "starting_structure": "a calculated one from the Alexandria database"}, "ground_state": {"method": "r²SCAN", "program": "dft", "energy_above_hull_meV_per_atom": 92, "magnetic_order": "ferromagnetic", "kind_of_order_is_decided_in_this_method": false}, "notes_on_the_results": {"notes": ["Electrons, whose edge lies at Γ: 5.65 mₑ in the ab plane and 190 along c, with a harmonic mean of 8.35. Their density-of-states mass, that of one band with both spins which would hold as many carriers as all their valleys do, is 6.04 mₑ. At the edge's own wavevector, the next band of its spin lies 0.31 eV higher. Among the states within 0.1 eV of the edge, that vertical distance falls to about 0.08 eV. The other spin's edge lies about 2.18 eV higher.", "Holes, whose edge lies at the zone-boundary point k = (0.5, 0, 0.5): 5.62 mₑ in the ab plane and 1000 along c, with a harmonic mean of 8.41. Their density-of-states mass, that of one band with both spins which would hold as many carriers as all their valleys do, is 14.2 mₑ. At the edge's own wavevector, the next band of its spin lies 0.30 eV lower. Among the states within 0.1 eV of the edge, that vertical distance falls to about 0.23 eV. The other spin's edge lies at about the same level.", "HSE06 puts the valence top at zone-boundary point k = (0, 0, 1), so the holes' masses may differ from these.", "The gap of these bands, 1.32 eV, is well under HSE06's, 3.75, but HSE06 can overstate the gaps of such compounds, so either may be the nearer.", "The remaining notes are on the crystal's structure and ground state.", "The magnetic order is undecided, since the lowest states are too close to rank with confidence.", "The gap depends on the order: in r²SCAN and on the same k-points, another state, with opposed spins and no net moment, has a gap that is 0.12 eV wider.", "Without a U, the gap in r²SCAN of a compound with moments on an open d shell can be several times too narrow."], "on_the_method": {"known_error": "We have no test on magnets or on bands as narrow as its electrons' and holes', whose masses depend strongly on the functional, and whose real carriers often hop as small polarons."}}, "run_times": {"this_property": ["r²SCAN single point with band energies, 4 runs (12 atoms, 256 k-points, spin-polarised): from 17 s (bands at 48 k-points) to 45 s (bands at 320 k-points) on 16 vCPUs (AMD EPYC), summing to 2.3 min.", "BoltzTraP2, band interpolation and Boltzmann transport (12 atoms, 10 bands, 292 irreducible k-points): 7 s on 4 vCPUs (AMD EPYC).", "Together these used 38 vCPU-minutes."]}}